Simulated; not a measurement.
{"formula": "MgMn3Ru3As4", "space_group": "P-6m2", "property": "magnetic ground state among collinear orders", "method": {"name": "r²SCAN", "program": "dft", "known_error": "On metals of V to Ni other than oxides and halides in our tests, it told rightly whether a magnet has a net moment or is an antiferromagnet in 82 of 96, made strong magnets' net moments 14% too large on average, and gave moments to 13 of 22 that have no magnetic order. Its competing phases and elements may have used any of our builds. Put on one zero, their energies agreed within 0.13 meV per atom in nine of ten, but about one magnetic run in fifty ended in another state."}, "notes": ["The moments are spins alone, and a site's is that within a sphere whose radius is about 0.4 of its atom's shortest bond.", "A label such as As2 counts that element's sites, in the structure's order.", "The polarisation is averaged over about 0.1 eV.", "Moments that are too large can reverse the polarisation's sign, as they do in iron.", "In our tests r²SCAN made most magnetic metals' net moments too large, a few by over half. A weak moment can be several times too large, and even a large one may not be real."], "caution": "Some of these results are doubtful; see the notes after them.", "structure": {"cell": {"a": 7.388, "c": 3.571}, "sites": [["Mg", "1a", 0, 0, 0], ["Mn", "3j", 0.5408, 0.4592, 0], ["Ru", "3k", 0.2012, 0.7988, 0.5], ["As", "1c", "1/3", "2/3", 0], ["As", "3k", 0.8245, 0.1755, 0.5]], "relaxed_in": "r²SCAN", "starting_structure": "a calculated one from the Open Quantum Materials Database"}, "values": {"magnetic_order": "ferromagnetic", "kind_of_order_is_decided_in_this_method": true, "net_moment_μB_per_formula_unit": 9.66, "magnetisation_T": 0.67, "site_moments_μB": {"Mn": 3.52, "Ru": -0.14, "As2": -0.14}, "spin_polarisation_at_fermi_level_percent": 36, "list_of_orders": [{"order": "parallel spins", "energy_meV_per_magnetic_atom": 0}, {"order": "spins opposed in none of the Mn–Mn pairs at 2.79 Å, half at 3.57 Å and none at 4.60 Å", "energy_meV_per_magnetic_atom": 14.2}, {"order": "spins opposed in none of the Mn–Mn pairs at 2.79 Å, none at 3.57 Å and 2/3 at 4.60 Å", "energy_meV_per_magnetic_atom": 30}, {"order": "spins opposed in none of the Mn–Mn pairs at 2.79 Å, all at 3.57 Å and none at 4.60 Å", "energy_meV_per_magnetic_atom": 36}]}, "ground_state": {"method": "r²SCAN", "program": "dft", "energy_above_hull_meV_per_atom": 59}, "notes_on_the_results": {"notes": ["By their coarse meshes of k-points, the list's energies can be several meV off.", "This is the lowest state found from ten collinear starts. The list's distances and energies, per Mn, are from rougher runs with fewer k-points, on the structure relaxed from parallel spins. With the two compared states relaxed and with the full k-points, the best other state of short period (spins opposed in none of the pairs at 2.79 Å, none at 3.57 Å and 2/3 at 4.60 Å) lies 27 meV per Mn higher. An order that turns over less often, as with two layers up and two down, or unevenly, as with one spin in four, lies closer to parallel spins, at +15.2 meV per Mn with the full k-points, but isn't counted as the best other state. The list leaves out further states, from +65 up."]}}